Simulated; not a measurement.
{"formula": "UCu4Al8", "space_group": "I4/mmm", "property": "plasma frequency and Fermi velocity", "method": {"name": "r²SCAN", "program": "The DFT code and BoltzTraP2 26.3.1", "known_error": "In our tests on 28 metals, its plasma frequencies missed the measured ones by 13% in the median and were mostly too high, most of all in the magnets Fe and FeSn, at 1.7 and 2.6 times the measured."}, "notes": ["BoltzTraP2 interpolated the bands from 1679 irreducible k-points. The sums over the Fermi surface are at 300 K, without spin–orbit coupling, averaged over magnetic domains. The plasma frequency is Drude's, unscreened. All electrons are taken to have one mean free path λ, which isn't calculated. Correlations that make electrons heavier are left out.", "In reality an actinide's 5f bands are much changed by spin–orbit coupling and by correlation, which are left out, so these figures are only a rough guide wherever those bands reach the Fermi level.", "These are the figures of the magnetic order that is given, and can change much with that order.", "The remaining notes are on the crystal's structure and ground state.", "A partly filled 5f shell has several states in r²SCAN, and a calculation can end in one that is up to 0.1 eV per atom above the lowest, with another gap and another ranking of the magnetic orders. In our tests, r²SCAN's volumes for metals with moments on uranium ran from 4% too small to 7% too large.", "DFT can miss strong correlation in the 5f bands of uranium, so the real states at the Fermi level may be quite different.", "r²SCAN can give a metal moments that are too large, or that the real one lacks, and can choose the wrong order."], "caution": "The crystal's structure or ground state is in some doubt; see the notes after the results.", "structure": {"cell": {"a": 8.783, "c": 5.081}, "sites": [["U", "2a", 0, 0, 0], ["Cu", "8f", 0.25, 0.25, 0.25], ["Al", "8i", 0.3477, 0, 0], ["Al", "8j", 0.2817, 0.5, 0]], "relaxed_in": "r²SCAN", "starting_structure": "a calculated one from the Materials Project"}, "values": {"plasma_frequency_eV": 3.56, "rms_fermi_velocity_1e5_m_per_s": 5.45, "resistivity_times_mean_free_path_1e-16_ohm_m2": 22.5, "lowest_plasma_frequency_eV": 3.45, "highest_plasma_frequency_eV": 3.78, "resistivity_times_mean_free_path_along_best_axis_1e-16_ohm_m2": 19.5, "resistivity_times_mean_free_path_along_worst_axis_1e-16_ohm_m2": 24.3}, "ground_state": {"method": "r²SCAN", "program": "dft", "energy_above_hull_meV_per_atom": 0, "magnetic_order": "antiferromagnetic"}, "notes_on_the_results": {"notes": ["The plasma frequency is 3.45 eV in the ab plane and 3.78 along c, with a root mean square of 3.56. On their own k-mesh, these sums have 0.25 states per eV and atom at the Fermi level.", "The resistivity times λ is 24.3 × 10⁻¹⁶ Ω m² in the ab plane and 19.5 along c, with a harmonic mean of 22.5.", "The remaining notes are on the crystal's structure and ground state.", "Learned potentials relaxed some other structures of this formula and put them higher, and DFT didn't calculate them, so one may still be lower.", "The ground state's moments on uranium are the spins alone, without the orbital moments that spin–orbit coupling brings. The real moments on uranium, and their order, may be quite different, and in many such metals they vanish.", "In its magnetic order, a distortion strains the crystal by up to 0.2%, which is averaged out in the structure that is given."]}, "run_times": {"this_property": ["r²SCAN single point with band energies, 20 runs (26 atoms, 240 k-points, spin-polarised): from 55 s (bands at 40 k-points) to 2.4 min (bands at 280 k-points) on 16 vCPUs (AMD EPYC), summing to 32 min.", "BoltzTraP2, band interpolation and Boltzmann transport, 5 runs (26 atoms): from 5 s (24 bands, 40 irreducible k-points) to 21 s (26 bands, 1,679 irreducible k-points) on 4 vCPUs (AMD EPYC), summing to 48 s.", "Together these used 8.7 vCPU-hours."]}}